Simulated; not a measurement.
{"formula": "SnTe", "space_group": "R3m", "property": "phonon spectrum", "method": {"name": "harmonic phonons by finite displacements in r²SCAN+rVV10", "program": "The DFT code for the forces and phonopy 4.13 for the interpolation, with our own scripts for the force constants and sums", "known_error": "In our tests of r²SCAN on insulators without moments, the highest optical frequency at Γ, without any longitudinal shift, was typically 1.3% from the measured one (91 crystals) and the entropy at 298 K 1.2% (62), with nine in ten within about 6 and 4%, but one soft polar mode was 30% too low."}, "notes": ["The force constants are from frozen waves at 8 distinct wavevectors, on a superlattice that is at least 12 Å across.", "The sums over the modes are given whether or not the crystal survives to each temperature, and leave out anharmonicity and thermal expansion.", "An instability between the calculated wavevectors could be missed, as could a weak one to a uniform strain.", "The Debye temperature is that of a Debye spectrum with the same mean frequency, and can lie far from the usual one, which rests on the sound waves.", "The dispersion's lines are in the reciprocal axes of the conventional cell, and run from Γ up to the wave that doubles the primitive cell. A point with * is interpolated, which is least sure for the lowest branches, and can make a real mode imaginary. Without the LO–TO splitting, its longitudinal modes may be too low at ζ = 0, and any interpolated point is less sure.", "Wavevectors q are in the reciprocal axes of the conventional cell.", "The values leave out spin–orbit coupling.", "The remaining notes are on the crystal's structure and ground state.", "The ground state's two gaps alone don't show whether spin–orbit coupling has inverted the bands.", "With spin–orbit coupling a gap in r²SCAN+rVV10 is usually too narrow, unless the bands are inverted, so it needn't be nearer the real one than the gap without."], "caution": "Some of these results are doubtful; see the notes after them.", "values": {"has_imaginary_modes": false, "highest_frequency_cm-1": 133, "optical_frequencies_at_gamma_cm-1": [38, 38, 62], "frequencies_at_zone_boundary_cm-1": {"q = (0, 1/2, 1)": [36, 41, 53, 70, 77, 82], "q = (0, 0, 3/2)": [69, 69, 98, 108, 108, 133], "q = (1/2, 0, 1/2)": [71, 74, 96, 106, 112, 130]}, "dispersion_cm-1": {"(ζ, 0, 0)": {"ζ = 0": [0, 0, 0, 38, 38, 62], "ζ = 3/8*": [57, 64, 85, 90, 102, 119], "ζ = 3/4": [43, 66, 81, 92, 104, 124], "ζ = 9/8*": [51, 59, 83, 90, 99, 121], "ζ = 3/2": [36, 41, 53, 70, 77, 82]}, "(ζ, ζ, 0)": {"ζ = 0": [0, 0, 0, 38, 38, 62], "ζ = 1/6*": [35, 62, 73, 80, 97, 111], "ζ = 1/4": [45, 70, 80, 91, 108, 120], "ζ = 1/3*": [51, 63, 79, 84, 102, 109], "ζ = 1/2": [36, 41, 53, 70, 77, 82]}, "(0, 0, ζ)": {"ζ = 0": [0, 0, 0, 38, 38, 62], "ζ = 3/8*": [24, 24, 36, 55, 55, 78], "ζ = 3/4*": [47, 47, 68, 82, 82, 105], "ζ = 9/8*": [63, 63, 90, 101, 101, 126], "ζ = 3/2": [69, 69, 98, 108, 108, 133]}}, "density_of_states": {"bin_width_cm-1": 10, "percent_of_modes": [0, 0, 1, 3, 8, 12, 12, 12, 17, 12, 11, 7, 3, 0]}, "mean_frequency_cm-1": 79, "mean_frequency_by_element_cm-1": {"Sn": 74, "Te": 84}, "debye_temperature_of_the_mean_frequency_K": 151, "widest_gap_cm-1": 0, "zero_point_energy_meV_per_atom": 14.7, "vibrational_free_energy_meV_per_atom": {"50 K": 13, "100 K": 3, "200 K": -31, "298 K": -78, "600 K": -266, "1000 K": -576}, "vibrational_entropy_J_per_K_mol_atoms": {"50 K": 10.8, "100 K": 24.5, "200 K": 40.7, "298 K": 50.5, "600 K": 67.8, "1000 K": 80.5}, "isochoric_heat_capacity_J_per_K_mol_atoms": {"50 K": 16.4, "100 K": 22.3, "200 K": 24.2, "298 K": 24.6, "600 K": 24.9, "1000 K": 24.9}, "isochoric_specific_heat_at_298_K_J_per_g_K": 0.2, "mean_on_site_force_constant_N_per_m": {"Sn": 43, "Te": 56}, "rms_displacement_along_one_axis_at_298_K_Å": {"Sn": 0.13, "Te": 0.108}, "rms_displacement_along_one_axis_at_0_K_Å": {"Sn": 0.047, "Te": 0.042}, "rms_displacement_by_axis_at_298_K_Å": {"Sn": {"c": 0.127, "perpendicular to c": 0.131}, "Te": {"c": 0.109, "perpendicular to c": 0.108}}}, "measured": ["Measured on SnTe (Fm-3m): Debye temperature 130 K (calorimetric, specific heat).", "Measured on SnTe (phase not stated): Debye temperature 141 K (85 to 250 K, from 125Te recoil-free fraction, Debye model, Mössbauer recoil-free fraction).", "Measured on SnTe (Fm-3m): heat capacity 51.5 J/(mol K) (298.15 K).", "Measured on SnTe (Fm-3m): heat capacity 12.422 cal/(mol K) (298 K).", "Measured on SnTe (Fm-3m): standard entropy 98.7 J/(mol K) (298 K).", "Measured on SnTe (Fm-3m): standard entropy 101.3 J/(mol K) (298 K).", "Measured on SnTe (cubic, Fm-3m): standard entropy 103 J/(mol K), or 51.5 J/(K·mol of atoms).", "Measured on SnTe (rock salt, Fm-3m): zone-centre TO phonon 3.2 meV (4 K)."], "structure": {"cell": {"a": 4.469, "c": 11.078}, "sites": [["Sn", "3a", 0, 0, 0], ["Te", "3a", 0, 0, 0.4852]], "relaxed_in": "r²SCAN+rVV10", "starting_structure": "a calculated one from the Open Quantum Materials Database"}, "ground_state": {"method": "r²SCAN+rVV10", "program": "dft", "energy_above_hull_meV_per_atom": 0, "magnetic_order": "none"}, "notes_on_the_results": {"notes": ["No Born charges could be had, so the LO–TO splitting is left out near Γ, and the top of each band of modes may be too low. So may the highest frequency, and any gap between the bands may be too wide or not be real.", "The zone's boundary is listed only where a wave doubles the cell. The softest mode there has 84% of its kinetic energy on Sn and 16% on Te, and moves the atoms mostly perpendicular to c. Sn moves furthest.", "The spectrum has no gap wider than 6 cm⁻¹.", "The remaining notes are on the crystal's structure and ground state.", "In r²SCAN+rVV10, a gap as narrow as this crystal's is often half the real one, or less."]}, "run_times": {"this_property": ["r²SCAN+rVV10 single point, 5 runs (2 atoms, 1,024 k-points): 8 to 20 s each on 4 vCPUs (AMD EPYC), summing to 69 s.", "r²SCAN+rVV10 single point, 24 runs: from 9 s (4 atoms, 512 k-points) to 20 s (8 atoms, 256 k-points) on 16 vCPUs (AMD EPYC), summing to 5.6 min.", "phonopy, phonon spectrum and thermal properties from given force constants (2 atoms): 1 s on 4 vCPUs (AMD EPYC).", "phonopy, phonon density of states from given force constants (2 atoms): 1 s on 4 vCPUs (AMD EPYC).", "phonopy, phonon dispersion from given force constants (2 atoms): 2 s on 4 vCPUs (AMD EPYC).", "Together these used 95 vCPU-minutes."]}}